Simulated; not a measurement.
{"step": "Al(N(CH3)2)3Cl* → Al(N(CH3)2)2Cl* + N(CH3)2*", "face": "RuAl(110)", "about": "Part of a network of reactions for the thermal atomic layer deposition of RuAl on itself. The slab was cut from the crystal at rev-vdW-DF2's lattice (a = 2.993 Å), and is 6.3 Å thick, with its lowest 50% of atoms held and Al and Ru outermost. In rev-vdW-DF2 its surface energy is 42% above that of the lowest face that was tried, (100), at chemical potentials midway between those of the film's equilibria with its two neighbouring solids. In rev-vdW-DF2's tests of this slab with Cl, CO and an adatom, a finer k-mesh than the energies' moved an energy of adsorption by up to 0.007 eV (0.4%), a wider cell (where the site was the same) by 0.01 eV (0.6%), and more held layers by 0.05 eV (2.7%), where the percentages are of those energies' mean size. The clean slab has no moment in rev-vdW-DF2, but r²SCAN+rVV10 has a magnetic state that is 1 meV an atom lower, which isn't used.", "method": "Plane-wave PAW DFT in our DFT code. rev-vdW-DF2 made the structures and vibrations, from starts that learned potentials proposed, and r²SCAN+rVV10, optB88-vdW and RPBE are single points on those structures. optB88-vdW is close kin to rev-vdW-DF2, so their agreement shows little, and RPBE has no dispersion, so it binds large fragments too weakly. A star marks what is adsorbed. Each fragment is alone in its cell on a clean face, where a film that grows is crowded and rough. Energies are electronic, with no zero-point energy unless they say so. The slab is Al56Ru56, with its lowest 56 atoms held, in a cell of 1.77 nm² by 25 Å, with a dipole correction. Its k-mesh is 2×2 shifted for structures and 3×3 shifted for energies, which are extrapolated from a Gaussian smearing of 0.2 eV. Each energy had a search for lower electronic states. rev-vdW-DF2's also tested for a magnet, and the other methods have spin only where it found one. Wavenumbers are with the slab held still, so by the reduced mass the stretch of a bond to one of its atoms is too low, by up to about half where that atom is much the lighter. Reactants and products are each at their lowest found, and apart, from runs that aren't among those timed here. Atoms count as bonded within 1.22 times the sum of their covalent radii plus 0.1 Å, and hollows of different stacking aren't told apart.", "search": "The learned potential PET-MAD began 18 scans and 40 guesses with the bonds half made, and refined the lowest, which it also tried at 24 other places. Another learned potential climbed from 32 copies of the lowest tops. DFT tried 3 of the lowest paths, and a lower one may exist. Moves between sites and conformers are taken to be faster than the step. One calculator jumped between all these structures, which is the likely cause of any warning on its trajectory's energy.", "known_errors": ["Against 15 barriers of small molecules on Ru, Rh, Ir and NiAl, derived from measurements (three are those of functionals that match molecular beams, one of them RPBE), the mean absolute error was 0.41 eV (46% of the mean size) in rev-vdW-DF2, 0.50 (55%) in r²SCAN+rVV10, 0.35 (39%) in optB88-vdW and 0.16 (18%) in RPBE. On average rev-vdW-DF2 put the 7 from the gas 0.56 eV (77%) too low, the 5 splittings on the surface 0.29 eV (31%) too low and the 3 recombinations 0.28 eV (22%) too high. In rev-vdW-DF2, 29 differences between them of over 0.2 eV (0.87 on average) were 58% off, and 86% had the right sign. So rev-vdW-DF2 missed our pass mark (0.2 eV and 25%, with differences under 50% off and 85% right in sign). RPBE met it. Trends between faces are barely tested. No measured case had a halogen, a precursor or a large ligand, or was on Mo or a silicide.", "In all 26 whole reactions that were checked against tabulated enthalpies (of metal halides, carbonyls and RuO₄), all four methods put the way from the gaseous precursor to the film too far uphill, by a mean 1.6 to 1.9 eV a molecule (47% to 57% of the mean size). Their spread doesn't show this error, and how it's shared among the steps is unknown.", "A random 162 steps were searched again on PET-MAD alone, about three times as hard and from another seed. In rev-vdW-DF2 its top was over 0.1 eV lower (about 14% of a typical barrier) in 24, and that much higher in 11. Only 10 of the lower ones were converged saddles that lead to the products, and those were at most 0.5 eV lower.", "As a test of the program alone, VASP made r²SCAN+rVV10 single points on the same structures for 1099 steps of smaller fragments without spin. Its barriers differed from our DFT code's by a mean 0.004 eV (0.6% of their mean size), and by at most 0.03."], "outcome": "The top is a saddle that was converged on DFT's forces, with a negative curvature along its mode. DFT relaxations from its two sides gave the structures before and after it. Those could stop at 0.05 eV/Å, so either may be a shelf and no true minimum.", "top_above_the_reactants_eV": {"rev-vdW-DF2": 0.36, "r²SCAN+rVV10": 0.35, "optB88-vdW": 0.45, "RPBE": 0.34, "range": "0.11 eV, 29% of their mean size (0.10 eV without RPBE)"}, "reaction_energy_eV": {"rev-vdW-DF2": -0.45, "r²SCAN+rVV10": -0.47, "optB88-vdW": -0.39, "RPBE": -0.72, "range": "0.33 eV, 65% of their mean size (0.08 eV without RPBE)", "signs": "agree"}, "rates": {"about": "By transition-state theory, at kT/h over the highest in free energy of the top and the two sides, with no tunnelling, diffusion or count of equivalent paths. Where two fragments meet, a constant is per site, and is to be multiplied by both coverages. The adsorbate's atoms vibrate harmonically on a rigid slab, with imaginary modes and those under 50 cm⁻¹ raised to that, which understates the entropy of what is loosely bound.", "°C": [200, 300, 400], "forward": {"rev-vdW-DF2_zero_point_change_to_the_top_eV": -0.03, "rev-vdW-DF2_prefactor_over_the_top_at_300_°C_per_s": "3.2e+12", "log10_rate_constant_per_s": {"rev-vdW-DF2": [9.0, 9.6, 10.1], "r²SCAN+rVV10": [9.1, 9.7, 10.2], "optB88-vdW": [8.1, 8.8, 9.4], "RPBE": [9.2, 9.8, 10.2], "range": [1.1, 1.0, 0.8], "range_without_RPBE": [1.0, 0.9, 0.8]}}, "backward": {"rev-vdW-DF2_zero_point_change_to_the_top_eV": 0.0, "rev-vdW-DF2_prefactor_over_the_top_at_300_°C_per_s": "7.7e+11", "log10_rate_constant_per_s": {"rev-vdW-DF2": [3.3, 4.8, 5.8], "r²SCAN+rVV10": [3.2, 4.7, 5.8], "optB88-vdW": [3.0, 4.5, 5.6], "RPBE": [0.6, 2.6, 4.0], "range": [2.7, 2.2, 1.8], "range_without_RPBE": [0.3, 0.3, 0.2]}}}, "in_rev-vdW-DF2": {"apart": {"Al(N(CH3)2)3Cl*": "Al to 1 Al and 2 Ru; N to 1 Ru (×2); N to 1 Al", "Al(N(CH3)2)2Cl*": "Al to 1 Al and 2 Ru; N to 1 Ru (×2)", "N(CH3)2*": "H to 1 Ru; N to 1 Al and 1 Ru"}, "along_the_path": {"before": {"eV_against_the_top_on_the_structures_mesh": -0.13, "parting_Al1–N24_Å": 2.08, "bonded": "Al to 1 Al and 1 Ru; N to 1 Ru (×3); H to 1 Ru"}, "top": {"eV_against_the_top_on_the_structures_mesh": 0.0, "parting_Al1–N24_Å": 2.59, "bonded": "Al to 1 Al and 2 Ru; N to 1 Ru (×2); N to 1 Al and 1 Ru; H to 1 Ru"}, "after": {"eV_against_the_top_on_the_structures_mesh": -0.13, "parting_Al1–N24_Å": 3.31, "bonded": "Al to 1 Al and 2 Ru; N to 1 Ru (×2); N to 1 Al and 1 Ru; H to 1 Ru"}}, "at_the_top": {"bonds_to_the_slab_Å": {"Al1–Al(s)": [2.76], "Al1–Ru(s)": [2.77, 2.85], "N6–Ru(s)": [2.21], "N15–Ru(s)": [2.19], "N24–Al(s)": [2.27], "N24–Ru(s)": [2.28], "H27–Ru(s)": [1.95]}, "own_bonds_Å": {"Al1–N6": 1.93, "C2–N6": 1.48, "N6–C7": 1.48, "Al1–N15": 1.94, "C11–N15": 1.48, "N15–C16": 1.48, "C20–N24": 1.49, "N24–C25": 1.47, "C25–H27": 1.14, "Al1–Cl29": 2.21}, "bader_charge_e": -0.48, "bader_charges_e": {"Al1": 2.21, "C2": 0.31, "N6": -1.26, "C7": 0.3, "C11": 0.3, "N15": -1.26, "C16": 0.3, "C20": 0.27, "N24": -1.2, "C25": 0.26, "Cl29": -0.8}, "work_function_eV": {"clean": 4.91, "with_it": 4.55}, "d_band_centre_of_the_bonded_atoms_when_clean_eV": -0.83, "largest_move_of_a_slab_atom_Å": 0.24, "wavenumbers_cm-1": "74i 52 63 76 106 115 140 151 163 176 189 204 209 218 236 241 248 264 267 283 298 325 335 355 368 380 405 440 476 490 498 529 571 843 899 903 976 994 997 1036 1057 1060 1063 1089 1094 1096 1114 1118 1147 1187 1189 1302 1371 1374 1375 1394 1397 1398 1403 1405 1413 1420 1423 1426 1429 1436 1440 1445 1506 2454 2816 2836 2863 2878 2883 2888 2921 2923 2927 2932 2947 2961 3000 3009 3021 3025 3070", "structure_Å": "Al1 0.00 0.00 2.40; C2 -2.58 -1.26 2.95; H3 -3.62 -1.34 2.57; H4 -2.05 -2.18 2.69; H5 -2.61 -1.17 4.05; N6 -1.92 -0.08 2.35; C7 -2.62 1.09 2.92; H8 -2.47 1.12 4.02; H9 -2.28 2.03 2.48; H10 -3.71 1.02 2.72; C11 0.37 2.85 3.00; H12 -0.61 3.07 2.56; H13 0.26 2.69 4.09; H14 1.01 3.74 2.84; N15 1.00 1.66 2.38; C16 2.35 1.57 2.97; H17 2.86 0.65 2.67; H18 2.97 2.43 2.61; H19 2.29 1.60 4.07; C20 0.42 -3.24 2.86; H21 0.94 -4.22 2.83; H22 -0.62 -3.42 2.56; H23 0.45 -2.86 3.89; N24 1.09 -2.30 1.93; C25 2.47 -2.15 2.43; H26 2.48 -1.64 3.41; H27 3.10 -1.44 1.80; H28 2.97 -3.13 2.55; Cl29 0.31 -0.44 4.55; Al(s) 0.87 -1.09 0.02; Ru(s) 0.99 1.50 0.19; Ru(s) -1.61 -0.24 0.17; Ru(s) 1.02 -3.63 0.08; Ru(s) 3.43 -1.99 -0.04"}}, "notes": ["Whatever has over nine atoms other than H is in a wider cell than the rest. Each energy is taken against its own cell's clean slab."], "run_times": ["a search for a fragment's poses with the learned potential PET-MAD (141 atoms): 1,082 s on 16 vCPUs (Intel Xeon).", "a search for a step's saddles with the learned potential PET-MAD (141 atoms): 857 s on 16 vCPUs (AMD EPYC).", "rev-vdW-DF2 search for a saddle and its ends in our DFT code, with the learned potential PET-MAD choosing the steps (141 atoms): 3,673 s on 16 vCPUs (Intel Xeon).", "rev-vdW-DF2 relaxation of a slab in our DFT code (112 atoms): 59 s on 16 vCPUs (Intel Xeon).", "rev-vdW-DF2 single point on a slab in our DFT code, with a search for lower electronic states, 3 runs (112 to 141 atoms): 43 to 1,091 s each on 16 vCPUs (AMD EPYC, Intel Xeon).", "r²SCAN+rVV10 single point on a slab in our DFT code, with a search for lower electronic states, 2 runs (112 to 141 atoms): 177 to 380 s each on 16 vCPUs (AMD EPYC, Intel Xeon).", "optB88-vdW single point on a slab in our DFT code, with a search for lower electronic states, 2 runs (112 to 141 atoms): 129 to 302 s each on 16 vCPUs (AMD EPYC, Intel Xeon).", "RPBE single point on a slab in our DFT code, with a search for lower electronic states, 2 runs (112 to 141 atoms): 69 to 162 s each on 16 vCPUs (AMD EPYC, Intel Xeon).", "searches for saddles and their ends with a learned potential, and not DFT (141 atoms): 21 s on one shared H100.", "rev-vdW-DF2 force constants of an adsorbate by finite differences in our DFT code, 5 runs (141 atoms): 955 to 2,810 s each on 16 vCPUs (AMD EPYC, Intel Xeon)."]}